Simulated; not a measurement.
{"formula": "LaPdAs", "space_group": "P6_3/mmc", "property": "electric field gradients and quadrupole couplings", "method": {"name": "r²SCAN", "program": "dft", "known_error": "In our tests on 74 crystals, 83 quadrupole couplings of various elements lay typically 10% from the measured ones, and within 25% four times in five, though small ones can be far off."}, "notes": ["The gradients are for atoms at rest. Vzz is the tensor's principal value of largest size. A coupling is the size of eQVzz/h, for the isotope's tabulated quadrupole moment Q (Stone, IAEA, INDC(NDS)-0833, 2021)."], "caution": "Some of these results are doubtful; see the notes after them.", "values": {"sites": {"La": {"Vzz_1e21_V_per_m2": -0.21, "asymmetry": 0.0, "isotope": "139La", "quadrupole_coupling_size_MHz": 1.04, "highest_NQR_line_MHz": 0.223}, "Pd": {"Vzz_1e21_V_per_m2": null}, "As": {"Vzz_1e21_V_per_m2": -8.33, "asymmetry": 0.0, "Vzz_axis": "along c", "isotope": "75As", "quadrupole_coupling_size_MHz": 62.7, "highest_NQR_line_MHz": 31.3}}}, "structure": {"cell": {"a": 4.408, "c": 8.004}, "sites": [["La", "2a", 0, 0, 0], ["Pd", "2c", "1/3", "2/3", 0.25], ["As", "2d", "1/3", "2/3", 0.75]], "relaxed_in": "r²SCAN", "starting_structure": "a calculated one from the Open Quantum Materials Database"}, "ground_state": {"method": "r²SCAN", "program": "dft", "energy_above_hull_meV_per_atom": 0, "magnetic_order": "none"}, "notes_on_the_results": {"notes": ["In 10²¹ V/m², Vzz comes out as +18.0 (asymmetry 0.00) at Pd. That isn't given as a value, since it's what is left of large parts that cancel, on which our codes have disagreed.", "By Löwdin's projections, As's p orbital along the axis of Vzz holds 1.40 electrons, and the two across it 1.27 each on average. These counts move charge from anions to cations, so they compare only between sites with like neighbours, and to about 0.03 electron. In our tests an imbalance of under 0.2 electron followed the gradient poorly.", "At La, a coarser mesh of k-points may change the gradient by up to a quarter, or by 0.04 × 10²¹ V/m² where it is small.", "The remaining notes are on the crystal's structure and ground state.", "The crystal's relaxation began in space group P6_3mc with 6 atoms in the primitive cell, and ended within 0.03 Å of the higher symmetry of space group P6_3/mmc."]}, "run_times": {"this_property": ["r²SCAN single point with electric field gradients (6 atoms, 3,610 k-points): 15 s on 16 vCPUs (AMD EPYC).", "r²SCAN single point with electric field gradients (6 atoms, 1,800 k-points): 29 s on 4 vCPUs (AMD EPYC).", "r²SCAN single point (6 atoms, 726 k-points): 21 s on 4 vCPUs (AMD EPYC).", "Together these used 7.3 vCPU-minutes."]}}